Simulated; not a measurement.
{"material": "amorphous Mg₀.₇Ti₀.₃O₀.₉₅N₀.₂₄ on GaN", "family": "amorphous insulators on GaN and silicon carbide", "design": {"channel": "GaN", "host": "Mg", "guest": "Ti", "share": 0.3, "nitrogen": 0.2}, "what": "one cell of amorphous Mg₀.₇Ti₀.₃O₀.₉₅N₀.₂₄", "formula": "Mg40Ti17N14O53", "method": "Quenched from the melt with the learned potential PET-MAD, which also gave the vibrations, and relaxed with its cell in r²SCAN (our DFT code). The gap with vibrations is from one snapshot, so its difference from the gap at rest is noisy. A gap is at Γ. It passes over one filled level for every 20 anions, and up to as many empty ones that are spread over fewer than ten atoms. The optical permittivity is from r²SCAN in VASP.", "check_against_measurements": {"summary": "Barriers for holes were compared with 18 photoemission values from three groups, mostly of simple oxides on GaN. A change of insulator within one group's values was 0.63 eV off, against 1.03 eV for predicting no change, but among the metal oxides alone it was hardly better than predicting no change. Barriers for electrons failed the same check (1.6 eV off, no better than no change), and oxynitrides, the interface's own dipole and the other properties are unchecked.", "properties": {"barrier for holes": {"bar": "missed, with an error in a change of 0.63 eV, where 0.5 was allowed and predicting no change gives 1.03", "least_change_taken_as_resolved": "0.65 eV"}}, "failed": {"barrier for electrons": "an error in a change of 1.63 eV, against a bar of 0.50 and 1.60 for predicting no change"}}, "known_limit": "Against 12 measured cases on GaN and SiC, ten of this method's conduction edges were within about 0.8 eV, as often high as low. MgO's was about 3 eV too low, and that of an oxide of Al and Ti 1.5 eV too high. So a change in the barrier for electrons between insulators was no better than predicting none.", "caveats": ["By our own rule, a cell is partly crystallised if its cations' strongest Bragg peak is over half a perfect crystal's. Glassy ones have 0.15 to 0.4 of it, and some lie between.", "The hybrid's gaps of these glasses can miss those of real films by about 2 eV either way. Silica's is 9.9 eV against a measured 8.9 (Afanas'ev and Stesmans, 2000), and MgO's barriers on GaN are 2.3 eV for holes and 0.1 for electrons, against a measured 1.2 and 2.8 (Supardan and colleagues, 2019)."], "quench_ps": 13.8, "partly_crystallised": false, "density_g_cm3": 3.199, "optical_permittivity_zz": 3.83, "gap_ev": {"r2scan": 3.393, "hse06": 4.418, "dielectric_dependent_pbe0": 5.119, "dielectric_dependent_pbe0_with_vibrations": 5.052}, "cations": {"Mg": {"anions_around": 4.8, "median_bond_angstrom": 2.053}, "Ti": {"anions_around": 4.647, "median_bond_angstrom": 1.903}}, "largest_force_left_ev_angstrom": 0.05, "structure_from_learned_potential": {"lattice_angstrom": [[11.454, 0.0, 0.0], [0.0, 11.454, 0.0], [0.0, 0.0, 11.454]], "sites_fractional": [["Ti", 0.4878, 0.3633, 0.9295], ["O", 0.0612, 0.241, 0.7984], ["N", 0.6231, 0.206, 0.2419], ["O", 0.4925, 0.0981, 0.0573], ["O", 0.4807, 0.47, 0.6129], ["O", 0.6348, 0.4336, 0.9871], ["O", 0.4102, 0.8475, 0.1658], ["Mg", 0.9423, 0.5952, 0.551], ["N", 0.0071, 0.9187, 0.4428], ["Ti", 0.124, 0.894, 0.3369], ["O", 0.4304, 0.7435, 0.8341], ["N", 0.3474, 0.1618, 0.2625], ["N", 0.7533, 0.3459, 0.439], ["N", 0.0084, 0.3596, 0.3752], ["Mg", 0.8626, 0.3363, 0.5798], ["O", 0.5674, 0.2313, 0.8588], ["Mg", 0.0342, 0.4933, 0.0136], ["Mg", 0.1738, 0.705, 0.9084], ["Ti", 0.4864, 0.8682, 0.7576], ["Ti", 0.1392, 0.9992, 0.0045], ["O", 0.6626, 0.9598, 0.2141], ["Mg", 0.236, 0.2718, 0.0091], ["Mg", 0.9717, 0.1189, 0.7011], ["Mg", 0.2158, 0.6074, 0.3568], ["Mg", 0.7795, 0.4797, 0.8178], ["Ti", 0.4714, 0.2036, 0.1653], ["Mg", 0.6826, 0.2137, 0.7277], ["Ti", 0.9783, 0.8613, 0.5931], ["O", 0.8531, 0.1061, 0.2995], ["Mg", 0.7528, 0.6885, 0.4228], ["Mg", 0.2142, 0.9281, 0.7408], ["Mg", 0.5655, 0.4594, 0.1543], ["Ti", 0.2744, 0.4397, 0.8217], ["O", 0.1241, 0.7402, 0.2743], ["Ti", 0.1876, 0.1319, 0.2323], ["Ti", 0.6192, 0.9087, 0.3561], ["Mg", 0.3446, 0.3779, 0.2959], ["O", 0.1183, 0.8072, 0.6651], ["O", 0.1409, 0.0655, 0.6706], ["O", 0.6391, 0.604, 0.811], ["Mg", 0.8683, 0.9339, 0.3348], ["O", 0.1733, 0.5832, 0.7807], ["Mg", 0.2397, 0.7952, 0.1532], ["N", 0.1198, 0.2506, 0.1467], ["Ti", 0.2215, 0.2216, 0.7278], ["O", 0.8819, 0.5854, 0.3808], ["Mg", 0.7308, 0.6942, 0.6851], ["N", 0.9585, 0.4742, 0.1752], ["O", 0.2244, 0.4851, 0.2217], ["N", 0.4154, 0.4973, 0.8753], ["Mg", 0.8041, 0.4242, 0.0724], ["Mg", 0.943, 0.2302, 0.9331], ["O", 0.6285, 0.8365, 0.6861], ["Mg", 0.4214, 0.5559, 0.4753], ["Mg", 0.6986, 0.1796, 0.9509], ["O", 0.1769, 0.8798, 0.9043], ["O", 0.0307, 0.6602, 0.9886], ["O", 0.1876, 0.4357, 0.9644], ["Ti", 0.0852, 0.3888, 0.2332], ["Mg", 0.5733, 0.9518, 0.0394], ["O", 0.2544, 0.0992, 0.9748], ["O", 0.2904, 0.4342, 0.4452], ["Mg", 0.6436, 0.4454, 0.5803], ["Mg", 0.9788, 0.1845, 0.4009], ["O", 0.7208, 0.4326, 0.228], ["O", 0.8074, 0.2407, 0.0716], ["O", 0.3709, 0.9197, 0.6548], ["Ti", 0.8594, 0.4371, 0.3265], ["Mg", 0.4809, 0.7026, 0.2456], ["Mg", 0.4221, 0.1222, 0.9003], ["Ti", 0.6157, 0.3344, 0.3535], ["O", 0.8943, 0.9569, 0.6946], ["O", 0.5026, 0.455, 0.3183], ["O", 0.9001, 0.1731, 0.553], ["O", 0.6445, 0.1045, 0.6051], ["Mg", 0.2212, 0.0638, 0.5187], ["O", 0.6958, 0.5992, 0.5515], ["O", 0.6132, 0.7527, 0.3453], ["Mg", 0.7499, 0.1458, 0.4685], ["O", 0.7391, 0.9535, 0.4505], ["Mg", 0.1261, 0.4266, 0.5191], ["N", 0.1215, 0.6105, 0.5117], ["O", 0.739, 0.3679, 0.6964], ["Mg", 0.7303, 0.9578, 0.6272], ["O", 0.2609, 0.9196, 0.4157], ["O", 0.0013, 0.0624, 0.9644], ["O", 0.8164, 0.1515, 0.826], ["Ti", 0.8901, 0.6885, 0.9205], ["O", 0.3699, 0.6847, 0.3707], ["Mg", 0.3774, 0.3406, 0.5643], ["O", 0.1307, 0.116, 0.3807], ["N", 0.4211, 0.3462, 0.0879], ["Mg", 0.9607, 0.6618, 0.2347], ["N", 0.7808, 0.6145, 0.0197], ["O", 0.3572, 0.6753, 0.6049], ["Mg", 0.3762, 0.8171, 0.4979], ["Ti", 0.1972, 0.6624, 0.6361], ["O", 0.4834, 0.9659, 0.4191], ["N", 0.33, 0.2755, 0.8474], ["O", 0.2759, 0.6825, 0.0385], ["N", 0.1633, 0.9666, 0.1791], ["O", 0.5196, 0.2691, 0.4665], ["O", 0.871, 0.6297, 0.7729], ["O", 0.3334, 0.1728, 0.5952], ["Mg", 0.32, 0.5207, 0.0672], ["Mg", 0.4865, 0.1111, 0.5348], ["O", 0.9774, 0.4449, 0.6185], ["Mg", 0.0359, 0.412, 0.7696], ["Mg", 0.4729, 0.5969, 0.7341], ["O", 0.8659, 0.7548, 0.5618], ["Mg", 0.3735, 0.9755, 0.2792], ["O", 0.6077, 0.7842, 0.0159], ["N", 0.2133, 0.3716, 0.6741], ["Ti", 0.7504, 0.125, 0.175], ["O", 0.9186, 0.4108, 0.9124], ["O", 0.8554, 0.7958, 0.2403], ["Ti", 0.6292, 0.6216, 0.9722], ["Mg", 0.7629, 0.818, 0.0985], ["Mg", 0.4295, 0.7498, 0.01], ["O", 0.5006, 0.974, 0.8712], ["O", 0.8535, 0.8369, 0.9475], ["Mg", 0.856, 0.9953, 0.8979], ["O", 0.4977, 0.6047, 0.1], ["O", 0.7328, 0.031, 0.0286]]}, "structure_after_r2scan": {"lattice_angstrom": [[11.329, -0.032, 0.021], [-0.032, 11.592, -0.272], [0.021, -0.272, 11.191]], "sites_fractional": [["Ti", 0.486, 0.3557, 0.9294], ["O", 0.0799, 0.2349, 0.8281], ["N", 0.6224, 0.2055, 0.2473], ["O", 0.457, 0.0671, 0.0821], ["O", 0.4297, 0.4659, 0.6539], ["O", 0.6536, 0.4151, 0.984], ["O", 0.4095, 0.8357, 0.1704], ["Mg", 0.942, 0.5963, 0.5815], ["N", 0.0035, 0.9087, 0.4487], ["Ti", 0.1256, 0.9025, 0.3401], ["O", 0.4074, 0.7569, 0.8428], ["N", 0.3447, 0.1841, 0.279], ["N", 0.7788, 0.3295, 0.4266], ["N", 0.0289, 0.3574, 0.3647], ["Mg", 0.8541, 0.3388, 0.5912], ["O", 0.5705, 0.2184, 0.8682], ["Mg", 0.0377, 0.5106, 0.0062], ["Mg", 0.1911, 0.7032, 0.8985], ["Ti", 0.4732, 0.8697, 0.755], ["Ti", 0.1433, 0.0054, 0.0045], ["O", 0.6801, 0.9462, 0.1976], ["Mg", 0.2083, 0.2665, 0.9666], ["Mg", 0.9695, 0.1218, 0.7113], ["Mg", 0.2235, 0.6043, 0.3571], ["Mg", 0.7799, 0.476, 0.8267], ["Ti", 0.4675, 0.2004, 0.1692], ["Mg", 0.6859, 0.2034, 0.7331], ["Ti", 0.9651, 0.8552, 0.5968], ["O", 0.8597, 0.0995, 0.303], ["Mg", 0.7297, 0.6636, 0.4297], ["Mg", 0.2047, 0.9421, 0.7595], ["Mg", 0.5731, 0.4547, 0.1544], ["Ti", 0.2999, 0.4398, 0.792], ["O", 0.1298, 0.7475, 0.2761], ["Ti", 0.187, 0.1413, 0.2383], ["Ti", 0.621, 0.9073, 0.3408], ["Mg", 0.3506, 0.3842, 0.2899], ["O", 0.1057, 0.8124, 0.679], ["O", 0.1368, 0.0679, 0.6708], ["O", 0.6239, 0.6012, 0.8057], ["Mg", 0.8691, 0.9285, 0.3292], ["O", 0.2131, 0.59, 0.7609], ["Mg", 0.2357, 0.7968, 0.1464], ["N", 0.1215, 0.2404, 0.1267], ["Ti", 0.2293, 0.2113, 0.7248], ["O", 0.8772, 0.5761, 0.4042], ["Mg", 0.7038, 0.6844, 0.6764], ["N", 0.9696, 0.4863, 0.1758], ["O", 0.2302, 0.4814, 0.2127], ["N", 0.424, 0.4976, 0.8932], ["Mg", 0.816, 0.4391, 0.0751], ["Mg", 0.9575, 0.2281, 0.9594], ["O", 0.608, 0.8283, 0.6691], ["Mg", 0.439, 0.5638, 0.4832], ["Mg", 0.7142, 0.2285, 0.961], ["O", 0.1741, 0.8723, 0.9223], ["O", 0.0322, 0.6635, 0.9498], ["O", 0.1816, 0.4382, 0.9356], ["Ti", 0.0918, 0.3875, 0.2172], ["Mg", 0.5862, 0.9566, 0.0307], ["O", 0.2497, 0.0881, 0.9167], ["O", 0.2927, 0.4452, 0.443], ["Mg", 0.5973, 0.4316, 0.6145], ["Mg", 0.9799, 0.1936, 0.4064], ["O", 0.7284, 0.4417, 0.2357], ["O", 0.8294, 0.2542, 0.095], ["O", 0.3573, 0.9283, 0.6629], ["Ti", 0.8701, 0.4328, 0.3297], ["Mg", 0.4795, 0.6993, 0.2466], ["Mg", 0.4272, 0.1154, 0.9015], ["Ti", 0.6293, 0.3392, 0.3592], ["O", 0.8818, 0.9598, 0.696], ["O", 0.5107, 0.4507, 0.3206], ["O", 0.9042, 0.1792, 0.563], ["O", 0.6457, 0.1009, 0.6004], ["Mg", 0.2227, 0.0571, 0.5204], ["O", 0.6268, 0.5827, 0.5429], ["O", 0.6166, 0.7526, 0.3406], ["Mg", 0.7613, 0.1354, 0.4688], ["O", 0.7374, 0.9532, 0.4428], ["Mg", 0.1248, 0.4329, 0.5207], ["N", 0.1181, 0.6154, 0.5128], ["O", 0.7228, 0.3649, 0.7028], ["Mg", 0.7177, 0.9476, 0.62], ["O", 0.2607, 0.9158, 0.421], ["O", 0.9975, 0.053, 0.9711], ["O", 0.8282, 0.1654, 0.8336], ["Ti", 0.886, 0.6973, 0.903], ["O", 0.375, 0.6807, 0.3744], ["Mg", 0.3614, 0.3371, 0.5524], ["O", 0.1226, 0.104, 0.3833], ["N", 0.431, 0.3389, 0.0905], ["Mg", 0.9693, 0.6618, 0.2664], ["N", 0.7842, 0.6159, 0.006], ["O", 0.3678, 0.6936, 0.604], ["Mg", 0.3856, 0.8223, 0.4897], ["Ti", 0.2033, 0.6814, 0.6303], ["O", 0.4861, 0.977, 0.4001], ["N", 0.3457, 0.28, 0.8372], ["O", 0.275, 0.6718, 0.0408], ["N", 0.1853, 0.9788, 0.1769], ["O", 0.5357, 0.298, 0.4941], ["O", 0.855, 0.6262, 0.7541], ["O", 0.3384, 0.169, 0.5844], ["Mg", 0.3158, 0.5115, 0.0534], ["Mg", 0.4945, 0.125, 0.5199], ["O", 0.9777, 0.4422, 0.6324], ["Mg", 0.0486, 0.3952, 0.7816], ["Mg", 0.4524, 0.6141, 0.7483], ["O", 0.8418, 0.7505, 0.5646], ["Mg", 0.3775, 0.9851, 0.2493], ["O", 0.6061, 0.7796, 0.0074], ["N", 0.2036, 0.3522, 0.6666], ["Ti", 0.7596, 0.1344, 0.1762], ["O", 0.9199, 0.4099, 0.9165], ["O", 0.8669, 0.7864, 0.2363], ["Ti", 0.6254, 0.6198, 0.9711], ["Mg", 0.764, 0.7986, 0.1021], ["Mg", 0.4291, 0.7456, 0.016], ["O", 0.518, 0.976, 0.8654], ["O", 0.8398, 0.8428, 0.9432], ["Mg", 0.8453, 0.0031, 0.8994], ["O", 0.5113, 0.6007, 0.1038], ["O", 0.7223, 0.067, 0.0241]]}, "run_times": ["r²SCAN and HSE06 on the channel's crystal in our DFT code (4 atoms): 11 s on 16 vCPUs (Intel Xeon).", "melt, quench and vibrations of the glass with PET-MAD, 6 runs (124 atoms): 2,219 to 3,996 s each on 4 vCPUs (AMD EPYC).", "r²SCAN relaxation of the glass in our DFT code, 6 runs (124 atoms): 152 to 755 s each on 16 vCPUs (AMD EPYC, Intel Xeon).", "levels of the glass in our DFT code, once with HSE06 and twice with dielectric-dependent PBE0, 6 runs (124 atoms): 369 to 1,264 s each on 16 vCPUs (AMD EPYC, Intel Xeon).", "melt and quench of the insulator on the channel with PET-MAD, 10 runs (307 atoms): 850 to 2,741 s each on 16 vCPUs (AMD EPYC, Intel Xeon).", "r²SCAN relaxation of the stack in our DFT code, 10 runs (397 atoms): 374 to 1,146 s each on 16 vCPUs (Intel Xeon)."]}